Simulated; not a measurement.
{"formula": "Zr3IrCu2", "space_group": "Cmmm", "property": "orbital make-up of the electronic states", "method": {"name": "r²SCAN, with Löwdin's projections of the states", "program": "our DFT code", "known_error": "In our tests on 61 crystals, our DFT code and VASP agreed within 0.05 eV on a centre and 1 point on a share nine times in ten, but another choice of orbitals often changes a share by 10 to 60% of itself, and typically moves a centre by 0.1 eV, or by 0.3 for an early metal's d and 0.7 for a metal's p."}, "notes": ["Our DFT code projects the states on free atoms' orbitals, made orthogonal by Löwdin's method, and our own script averages over energy, so counts and shares are approximate.", "A shell's centre is the mean energy of the middle 80% of its filled states, over all its element's atoms, and its marks are the means around their 10% and 90% points. Its count includes its share of the bonds, so a formally empty shell has one too.", "Energies are from the Fermi level, and states are counted down to −12 eV, or −17 for Zr 4d. A shell may have gaps between its marks, so its centre is a mean and needn't be a level. Weight in a distant band can pull a mark far out, and the centre too.", "Densities of states are of both spins, and are converged to about 5%, except beside narrow peaks and in dips. Those at the Fermi level are averaged over about 0.1 eV, so beside a steep edge they take in its tail.", "The rest of the states lies in shells that aren't named, such as most elements' outer s, or in no orbital, as between the atoms. Most metals' empty p shells aren't projected on, so their neighbours' counts and shares take in part of that weight.", "These states are calculated without spin–orbit coupling, which would split Ir 5d."], "structure": {"cell": {"a": 4.583, "b": 13.818, "c": 3.317}, "sites": [["Zr", "2a", 0, 0, 0], ["Zr", "4i", 0, 0.3363, 0], ["Ir", "2c", 0.5, 0, 0.5], ["Cu", "4j", 0, 0.1765, 0.5]], "relaxed_in": "r²SCAN", "starting_structure": "a calculated one from the Alexandria database"}, "values": {"filled_shells": {"Zr 4d": {"electrons_per_atom": 3.1, "centre_eV": -2.38, "lower_mark_eV": -4.7, "upper_mark_eV": -0.3}, "Ir 5d": {"electrons_per_atom": 7.9, "centre_eV": -3.45, "lower_mark_eV": -4.6, "upper_mark_eV": -1.9}, "Cu 3d": {"electrons_per_atom": 9.7, "centre_eV": -3.27, "lower_mark_eV": -4.0, "upper_mark_eV": -2.4}}, "states_at_the_fermi_level_per_eV_per_atom": 0.83, "mean_states_per_eV_per_atom_in_ranges_from_the_fermi_level": {"−1.5 to 0 eV": 0.7, "−0.3 to 0 eV": 0.92, "0 to 0.3 eV": 0.64, "0 to 1.5 eV": 0.85}, "shares_at_the_fermi_level_percent": {"Zr 4d": 71, "Cu 3d": 9, "Ir 5d": 6, "the rest": 14}, "states_at_the_fermi_level_per_eV_per_atom_of_its_element": {"Zr 4d": 1.18, "Ir 5d": 0.29, "Cu 3d": 0.23}}, "ground_state": {"method": "r²SCAN", "program": "our DFT code", "energy_above_hull_meV_per_atom": 67, "magnetic_order": "none"}, "notes_on_the_results": {"notes": ["Within 1.5 eV of the Fermi level the density of states, per eV and atom and averaged over about 0.1 eV, is highest (1.29) at +1.45 eV. Within 1.5 eV of the Fermi level it is lowest (0.46) at the lower end of that range."]}, "run_times": {"this_property": ["Our DFT code, r²SCAN single point with density of states (6 atoms, 704 k-points, 4,500-point k-mesh for the density of states): 17 s on 16 vCPUs (AMD EPYC)."]}}